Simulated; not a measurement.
{"formula": "MgAs2", "space_group": "I4_122", "property": "point defect", "of": {"defect": "S on As's site"}, "method": {"name": "HSE06 supercell at one k-point, with the atoms held where r²SCAN left them after a search in PBEsol, and corrected for its size", "program": "VASP 6.6.1, with our DFT code for the band gap and the permittivities, and pydefect 0.10.1 for the correction"}, "notes": ["Charges from +1 to −1 were calculated, in a supercell of 48 atoms whose images lie 11.2 Å apart. There, at one mean-value k-point, away from Γ, VASP relaxed eleven defect structures with PBEsol, and then, with r²SCAN, the best at each charge that the defect held. A relaxation stops, often at its first step in the second functional, once it is predicted to gain under 4 meV more in the first or 8 meV in the second, and that gain is counted. One that runs out of steps may have up to 50 meV left. The size correction (after Kumagai and Oba) uses a static permittivity of 12.4 to 14.0 by axis.", "Only the nearest neighbours are listed, so longer bonds may be left out.", "The remaining notes are on the crystal's structure and ground state.", "The gap in r²SCAN is typically 20 to 30% too narrow, by our tests."], "caution": "The crystal's structure or ground state is in some doubt; see the notes after the results.", "structure": {"cell": {"a": 7.945, "c": 4.602}, "sites": [["Mg", "4a", 0, 0, 0], ["As", "8f", 0.4432, 0.25, 0.125]], "relaxed_in": "r²SCAN", "starting_structure": "a calculated one from the Alexandria database"}, "values": {"host_band_gap_eV": 1.49, "stable_charges": [1, -1], "further_charges_may_be_stable": true, "transition_levels": [{"charges": "+1/-1", "above_valence_band_eV": 1.29, "below_conduction_band_eV": 0.2}]}, "ground_state": {"method": "r²SCAN", "program": "our DFT code", "energy_above_hull_meV_per_atom": 46, "magnetic_order": "none"}, "notes_on_the_results": {"notes": ["VASP then ran HSE06 on three of the defect's structures and on the perfect cell, with the atoms held. Those are the states that were stable in r²SCAN or might become so, and the hybrid hasn't tested any other charge. The valence-band top is the perfect cell's highest level, moved by r²SCAN's step from its k-point to the true top, and the gap of 1.5 eV is HSE06's by our DFT code.", "As the Fermi level rises through the gap, the defect's charge goes from +1 to −1. (+1/−1) lies 1.29 eV above the valence-band top and 0.20 eV below the conduction-band bottom. It takes more than one electron at once, but there the charge 0 lies 0.01 eV higher, so near that a negative U isn't shown.", "Counting from the valence-band top, the study from r²SCAN's energies, in the same gap, has (+1/0) at 1.17 eV; (0/−1) at 1.27 eV.", "At a charge of +1, it has 2 As at 2.35 Å and 2 Mg at 2.68 Å, where As had 2 As at 2.46 Å and 2 Mg at 2.67 Å. At a charge of −1, it has 1 As at 2.34 Å and 3 Mg at 2.50 to 2.66 Å, where As had 2 As at 2.46 Å and 2 Mg at 2.67 Å (of which 1 As is now 3.62 Å away), and lies 0.8 Å off the site, and one Mg atom has moved 0.8 Å off its site.", "The remaining notes are on the crystal's structure and ground state.", "Only estimates put some other structures of this formula higher, so one may still be lower. They rest on stored DFT results in our DFT code's r²SCAN+rVV10, shifted by a fit to the scale of our DFT code's r²SCAN. Only the shift depends on structures that a learned potential relaxed."], "on_the_method": {"known_error": "Twenty donors' levels were 0.13 eV from measured ones on average, but the eight deeper than 0.1 eV were 0.3 off and the worst 1.2."}}, "run_times": {"this_property": ["Our DFT code, r²SCAN single point (6 atoms, 81 k-points): 4 s on 4 vCPUs (AMD EPYC 9R45).", "Our DFT code, HSE06 single point with band energies (6 atoms, 6×6×6 k-mesh, bands at 2 k-points): 69 s on 16 vCPUs (Intel Xeon).", "Our DFT code, r²SCAN single point with band energies (6 atoms, 192 k-points, bands at 4 k-points): 9 s on 4 vCPUs (Intel Xeon 6975P-C).", "Our DFT code, r²SCAN DFPT Γ-point phonons, permittivity and Born charges with their ground state (6 atoms, 160 k-points, 640-point k-mesh for the density and further k-points of its own for the field's response): 35 s on 16 vCPUs (AMD EPYC).", "pydefect, finite-size charge corrections, 12 runs: 2 s each on 4 vCPUs (AMD EPYC), summing to 24 s.", "Its runs, timed or not, include those on the perfect crystal, and the semilocal search for the defect's structures."]}}